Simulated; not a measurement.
{"formula": "Hg2PaBr4", "space_group": "C2/m", "property": "effective masses", "method": {"name": "r²SCAN+rVV10 without spin–orbit coupling or phonons, as the bare bands' conductivity masses, averaged over each edge's carriers at 300 K", "program": "The DFT code and BoltzTraP2 26.3.1"}, "notes": ["A carrier's mass is the harmonic mean over directions.", "The distance to the next band is the least at one k-point, among the states within 0.1 eV of the edge.", "The masses are averaged over magnetic domains.", "The moments are held in their order, which a real crystal may have lost at 300 K. Another order, even of nearly the same energy, can halve or double a heavy mass.", "Values are capped at 50 mₑ. A heavier mass is only rough, and the interpolation's noise can make it far too light.", "In reality an actinide's 5f bands are much changed by spin–orbit coupling and by correlation, which are left out, so the figures for any edge that is made of them are only a rough guide.", "The remaining notes are on the crystal's structure and ground state.", "Few compounds of Pa have been made, so a missing competing phase is likelier than usual.", "A partly filled 5f shell has several states in r²SCAN, and a calculation can end in one that is up to 0.1 eV per atom above the lowest, with another gap and another ranking of the magnetic orders.", "r²SCAN puts the filled 5f levels of protactinium too high and the empty ones too low, so the real gap may be much wider than r²SCAN's, as it was by 1.5 to 2 eV in our tests of three dioxides.", "r²SCAN+rVV10 can choose the wrong magnetic order, or give one to a crystal that really has none."], "caution": "Some of these results are doubtful; see the notes after them.", "values": {"electron_mass_mₑ": 20, "electron_masses_by_direction_mₑ": {"along b": 9.0, "at 22° from the normal to the ab plane": 44, "at 5° from [10−1]": "over 50"}, "electron_density_of_states_mass_mₑ": 10, "effective_density_of_conduction_states_at_300_K_per_cm3": 8.5e+20, "distance_to_the_next_conduction_band_of_its_spin_eV": 0.1, "hole_mass_mₑ": 1.5, "hole_masses_by_direction_mₑ": {"normal to the ab plane": 0.71, "along a": 3.3, "along b": 3.7}, "hole_density_of_states_mass_mₑ": 1.8, "effective_density_of_valence_states_at_300_K_per_cm3": 5.8e+19, "distance_to_the_next_valence_band_of_its_spin_eV": 0.1}, "structure": {"cell": {"a": 18.604, "b": 4.351, "c": 6.142, "beta": 99}, "sites": [["Hg", "4i", 0.2402, 0, 0.2962], ["Pa", "2a", 0, 0, 0], ["Br", "4i", 0.1069, 0, 0.7499], ["Br", "4i", 0.4293, 0, 0.7425]], "relaxed_in": "r²SCAN+rVV10", "starting_structure": "a calculated one from the Alexandria database"}, "ground_state": {"method": "r²SCAN+rVV10", "program": "dft", "energy_above_hull_meV_per_atom": 135, "magnetic_order": "antiferromagnetic"}, "notes_on_the_results": {"notes": ["Electrons: 9.01 mₑ along b, 44.4 at 22° from the normal to the ab plane and 67 at 5° from [10−1], with a harmonic mean of 20.2. Their density-of-states mass, with all bands and valleys, is 10.4 mₑ. At the edge's own wavevector, the next band of its spin lies 0.33 eV higher. Among the states within 0.1 eV of the edge, that vertical distance falls to about 0.10 eV.", "HSE06 puts a band edge in another valley, so the masses may differ from these.", "The gap of these bands, 0.71 eV, is well under HSE06's, 1.38, so their edges may be other states than the real ones, or have other shapes.", "The magnetic cell is twice as large as the crystal's primitive cell. That folds the bands, so the next band can be the same one, brought from another wavevector.", "The remaining notes are on the crystal's structure and ground state.", "The ground state's moments on protactinium are the spins alone, without the orbital moments that spin–orbit coupling brings. The real moments on protactinium, and their order, may be quite different, or they may vanish."], "on_the_method": {"known_error": "We have no test on magnets or on bands as narrow as its electrons', whose masses depend strongly on the functional, and whose real carriers often hop as small polarons."}}, "run_times": {"this_property": ["r²SCAN+rVV10 single point with band energies, 5 runs (14 atoms, 80 k-points, spin-polarised): from 43 s (bands at 320 k-points) to 1.7 min (bands at 264 k-points) on 16 vCPUs, summing to 6.6 min.", "BoltzTraP2, band interpolation and Boltzmann transport (14 atoms, 12 bands, 536 irreducible k-points): 5 s on 4 vCPUs (AMD EPYC).", "Together these used 1.8 vCPU-hours."]}}